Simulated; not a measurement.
{"formula": "Cd5SeS4", "space_group": "R3m", "property": "self-trapping of a carrier as a small polaron", "of": {"carrier": "hole"}, "method": {"name": "r²SCAN+rVV10 supercell at one k-point, searched from several distortions in PBEsol, with the carrier's self-interaction avoided by taking its energy from an orbital of the distorted, neutral cell and its forces from a run with a twentieth of it", "program": "VASP 6.6.1, with our DFT code for the permittivities", "known_error": "In 34 cases in oxides and halides, of which only three were free holes, it agreed with measurement on whether a carrier traps itself."}, "notes": ["Only a few of the crystal's bonds and sites were distorted, so a trap elsewhere isn't ruled out.", "The remaining notes are on the crystal's structure and ground state.", "The gap in r²SCAN+rVV10 is typically 20 to 30% too narrow, by our tests."], "structure": {"cell": {"a": 4.171, "c": 51.133}, "sites": [["Cd", "3a", 0, 0, 0], ["Cd", "3a", 0, 0, 0.1965], ["Cd", "3a", 0, 0, 0.3987], ["Cd", "3a", 0, 0, 0.5955], ["Cd", "3a", 0, 0, 0.7976], ["Se", "3a", 0, 0, 0.6471], ["S", "3a", 0, 0, 0.0494], ["S", "3a", 0, 0, 0.2461], ["S", "3a", 0, 0, 0.4483], ["S", "3a", 0, 0, 0.8472]], "relaxed_in": "r²SCAN+rVV10", "starting_structure": "a calculated one from the Alexandria database"}, "values": {"trapping_energy_eV": 0.0}, "ground_state": {"method": "r²SCAN+rVV10", "program": "our DFT code", "energy_above_hull_meV_per_atom": 7, "magnetic_order": "none"}, "notes_on_the_results": {"notes": ["The supercell has 70 atoms, and its images lie 11.0 Å apart. In that cell, at one k-point, VASP relaxed five starting distortions with PBEsol, in which none bound the hole, and then the likeliest of them with r²SCAN+rVV10. In r²SCAN+rVV10, at that k-point, the undistorted cell's highest filled orbital is 68% on Se, 19% on Cd and 14% on S, counting only what lies within spheres about the atoms.", "No self-trapped hole was found. From the likeliest starting structure it spread through the cell in both functionals, even when the forces that it exerts on the atoms were artificially increased. So the trapping energy is given as 0. A large polaron, wider than the cell, isn't ruled out.", "A starting distortion around a single atom was calculated for S, Se and Cd. A lower state may have been missed, since the starting structures covered two of the four sites of S and one of the five sites of Cd. The valence-band top is mixed with Cd's 4d levels, which r²SCAN+rVV10 puts too high. That favours a free hole, so a hole that would trap itself may have been missed."]}, "run_times": {"this_property": ["Our DFT code, r²SCAN single point, 2 runs (10 atoms): 5 s (49 k-points) and 12 s (196 k-points) on 4 vCPUs (Intel Xeon).", "Our DFT code, r²SCAN single point with band energies, 2 runs (10 atoms, 49 k-points): 16 s (bands at 28 k-points) and 26 s (bands at 3 k-points) on 4 vCPUs (Intel Xeon).", "Our DFT code, r²SCAN DFPT Γ-point phonons, permittivity and Born charges with their ground state (10 atoms, 121 k-points, 864-point k-mesh for the field's response in a reduced basis): 24 min on 16 vCPUs (Intel Xeon).", "pydefect, finite-size charge corrections: 3 s on 4 vCPUs (Intel Xeon)."]}}